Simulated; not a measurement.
{"film": "amorphous Ga–Zn oxide (Ga:Zn = 2:1)", "defect": "one added H", "method": "Plane-wave PAW DFT in VASP 6.6.1, with the potentials In_d, Ga_d_GW, Zn, O and H, at 450 eV, in a periodic amorphous cell of about 72 metal atoms, made self-consistent at the one k-point (¼, ¼, ¼). Each run begins with a rough one in PBEsol, which in a charged cell gives a BRMIX warning, as it starts from neutral atoms. Every run is a single point at a structure that r²SCAN relaxed in our DFT code, in a cell that a learned potential had quenched. A defect's structure is a minimum from a search about one site. It needn't be the lowest there, nor its charge the stable one. The cell has one defect for about 100 O, and a uniform background cancels any charge. Its O are matched to the perfect film's by the least movement, which also names any vacant site, and a distance from the defect is from the nearest of that site and its H. r²SCAN and LAK are meta-GGAs, and HSE06 is a screened hybrid. A quadrupole coupling, as NMR sees it, is C_Q = eQV_zz/h, where V_zz is the largest principal value in size of the electric field gradient at the nucleus, with the atoms at rest and no spin. η is that tensor's asymmetry, from 0 to 1, and near 1 the sign of C_Q means little. Q is 2.85783 for ²H, −25.58 for ¹⁷O, 772 for ¹¹⁵In, 107 for ⁷¹Ga and 122 for ⁶⁷Zn, in mb (Pyykkö, Mol. Phys. 116, 1328, 2018), the last good to 8%. The cores are frozen, so their polarisation is left out. The atoms described are any H, any hydroxyl's O, the nearest metal to any H on metal and, where electrons are trapped, the nearby metal or pair of metals whose spheres gain most s electrons in r²SCAN. Beside an H, those must also match the metals that hold the electrons in our DFT code. If that leaves no O or no metal, the most changed one is added, which is that within 4 Å whose 1s level the defect moves most, up or down. In, Ga and Zn count as bonded to O within 2.65, 2.35 and 2.5 Å, and to H within 2.45, 2.2 and 2.25, and H to O within 1.3.", "film's_making": "The film is modelled by 8 cubic, periodic and stoichiometric cells of 168 atoms, with no surface and no hydrogen of their own. A learned potential cooled each from a melt, at 10 K/ps from 1,900 to 700 K, at no pressure. r²SCAN relaxed the cells to zero pressure, though a cube keeps a shear stress of about 1 GPa, and aged them: it put a vacancy (neutral, and +2) or a proton at each O, or a hydride beside each metal atom, relaxed, undid that and relaxed again, and kept any form that was over 0.04 eV lower with no O–O or metal–metal bond. A wider search can still find lower ones. A sputtered or ALD film isn't made so, and its structure may differ.", "known_errors": "Against PySCF's r²SCAN with all electrons in 11 small molecules, the gradients at In, Ga and Zn were on average 10 to 12% too small with the usual potentials, and 2 to 4% with semicore ones, which free the next s and p shells. With either they were about 4% too small at O, and 3% too large at H. In four cells of amorphous InGaZnO₄, semicore potentials raised In's by 10%, Ga's by 9% and Zn's by 4%. No value here is corrected for that. In five defects' cells with the usual potentials, a cutoff of 600 eV or four k-points moved an element's in r²SCAN by under 1% on average. No larger cell was tried, and no second code has repeated a film.", "lab_check": "Against seven measured couplings of Zn, Ga and O in crystalline oxides and hydroxides, r²SCAN's median miss was 20%, which misses our bar of 15%, LAK's 20% and HSE06's 18%. r²SCAN's were 20 to 26% too small at three Ga, 43% at the one Zn, and up to 17% too large at three O. With semicore potentials, which we tried afterwards, its median miss was 18%. We found none at In or H, or in a film.", "series": "Quadrupole couplings: added H atoms in amorphous Ga–Zn oxide (Ga:Zn = 2:1)", "cell": {"name": "cell 1, site 127", "atoms_with_no_defect": "Ga48 Zn24 O96", "side_Å": 12.83, "film's_density_g/cm³": 5.08}, "charge": "−1", "hydrogen_is": "a hydroxyl", "atoms_within_4_Å_of_the_defect_or_described_below,_by_their_numbers_in_this_cell,_xyz_in_Å": "H 168: 0.00 0.00 0.00; O 125: -0.22 -0.56 0.80; O 74: 0.42 1.30 -0.88; Ga 7: -1.23 0.59 1.94; Zn 59: 1.58 -1.00 1.53; Ga 41: 1.68 2.11 0.17; O 123: 2.03 0.94 1.57; O 85: 1.34 -1.96 -1.39; Ga 1: -1.06 2.62 -0.56; O 81: -2.10 1.82 0.86; Ga 34: 0.16 0.93 -2.75; Zn 66: -1.68 -2.18 1.05; O 134: -0.90 -0.65 -2.73; Ga 21: -0.38 -2.23 -2.00; O 108: -1.60 1.79 -2.25; O 110: -1.72 -2.71 -0.82; Ga 32: -2.54 0.17 -2.15; O 127: -2.43 -0.80 2.20; O 136: 0.36 3.37 0.64; O 131: -0.27 1.43 3.27; Zn 63: -3.64 0.77 -0.16; O 161: 1.88 0.40 -3.23; Ga 13: 2.54 -1.15 -2.61; O 82: 2.87 -2.34 0.98; Ga 15: 1.55 1.74 3.16; O 113: 1.35 -1.68 3.32", "about_this_form": ["Its H is bonded as at charge +1, and metals nearby trap the two further electrons. Except in Ga-rich films with no In, such forms nearly always lie over their site's form at +1 in HSE06, even with the Fermi level at the conduction edge.", "The film doesn't go back once this defect is undone, so its changes include a lasting rearrangement."], "nuclei": [{"nucleus": "²H of atom 168", "is": "a hydroxyl's H", "neighbours_(and_how_many_O_each_metal_has)": "nearest O at 1.005 and 1.63 Å; its O has Ga at 1.90 Å (4 O), Zn at 1.99 Å (4 O), Zn at 2.19 Å (4 O)", "C_Q_MHz": {"r²SCAN": 0.181, "LAK": 0.178, "HSE06": 0.181}, "η": {"r²SCAN": 0.04, "LAK": 0.04, "HSE06": 0.04}}, {"nucleus": "¹⁷O of atom 125", "is": "a hydroxyl's O", "neighbours_(and_how_many_O_each_metal_has)": "Ga at 1.90 Å (4 O), Zn at 1.99 Å (4 O), Zn at 2.19 Å (4 O); H at 1.005 Å", "from_the_defect_Å": 1.01, "in_the_perfect_film": "Ga at 1.82 Å (4 O), Zn at 1.88 Å (4 O), Zn at 1.97 Å (4 O)", "moved_from_there_Å": 0.16, "in_the_perfect_film_in_r²SCAN": {"C_Q_MHz": -3.61, "η": 0.9}, "C_Q_MHz": {"r²SCAN": -4.08, "LAK": -4.34, "HSE06": -4.12}, "η": {"r²SCAN": 0.85, "LAK": 0.78, "HSE06": 0.86}}, {"nucleus": "⁷¹Ga of atom 32", "is": "a metal with a share of the trapped electrons", "neighbours": "O at 1.88, 1.92 and 1.93 Å; nearest metal Zn at 2.35 Å", "from_the_defect_Å": 3.33, "in_the_perfect_film": "O at 1.79, 1.84, 1.84 and 1.91 Å; nearest metal Ga at 2.77 Å", "moved_from_there_Å": 0.6, "s_electrons_gained_in_r²SCAN": 0.15, "in_the_perfect_film_in_r²SCAN": {"C_Q_MHz": 23.5, "η": 0.52}, "C_Q_MHz": {"r²SCAN": -28.2, "LAK": -29.6, "HSE06": -29.6}, "η": {"r²SCAN": 0.2, "LAK": 0.19, "HSE06": 0.19}}, {"nucleus": "⁶⁷Zn of atom 63", "is": "a metal with a share of the trapped electrons", "neighbours": "O at 1.93, 2.02 and 2.13 Å; nearest metal Ga at 2.35 Å", "from_the_defect_Å": 3.72, "in_the_perfect_film": "O at 1.88, 1.90, 1.99 and 2.07 Å; nearest metal Ga at 2.84 Å", "moved_from_there_Å": 0.36, "s_electrons_gained_in_r²SCAN": 0.07, "in_the_perfect_film_in_r²SCAN": {"C_Q_MHz": -28.4, "η": 0.78}, "C_Q_MHz": {"r²SCAN": -20.7, "LAK": -21.4, "HSE06": -21.9}, "η": {"r²SCAN": 0.63, "LAK": 0.65, "HSE06": 0.62}}], "other_atoms_within_4_Å": {"columns": "the atom (and its neighbours), its distance from the defect in Å, C_Q in MHz in the perfect film in r²SCAN, the same here in r²SCAN, LAK and HSE06, and η here in r²SCAN", "rows": ["O 74 (Ga3) 1.63 5.99 -2.30 -2.09 -2.46 0.81", "Ga 7 (4 O) 2.37 15.5 16.6 16.8 17.2 0.78", "Zn 59 (4 O) 2.41 -21.8 17.7 17.8 18.1 0.82", "Ga 41 (4 O) 2.70 -18.4 -21.4 -21.4 -22.2 0.41", "O 123 (Ga2Zn) 2.73 5.05 5.10 4.85 5.22 0.09", "O 85 (Ga3) 2.75 5.05 4.82 4.51 4.98 0.31", "Ga 1 (5 O) 2.88 -11.0 17.9 17.9 18.4 0.91", "O 81 (Ga2Zn2) 2.91 3.33 -3.56 -3.44 -3.70 0.71", "Ga 34 (5 O, was 4 O) 2.91 11.2 16.0 15.9 16.5 0.57", "Zn 66 (4 O) 2.94 18.8 33.3 33.9 34.0 0.21", "O 134 (Ga3) 2.94 5.63 4.70 4.38 4.88 0.25", "Ga 21 (4 O) 3.02 14.4 10.7 10.6 11.0 0.79", "O 108 (Ga3Zn, was Ga2Zn) 3.29 5.86 2.34 2.21 2.38 0.16", "O 110 (Ga2Zn) 3.31 5.21 5.68 5.36 5.85 0.59", "O 127 (Ga2Zn) 3.37 5.39 5.88 5.57 6.04 0.29", "O 136 (Ga3) 3.45 5.35 5.49 5.11 5.67 0.58", "O 131 (Ga2Zn) 3.58 5.44 -5.58 -5.33 -5.75 0.92", "O 161 (Ga2Zn) 3.76 5.50 5.31 4.88 5.52 0.33", "Ga 13 (4 O) 3.82 15.0 15.9 15.9 16.5 0.30", "O 82 (GaZn2) 3.83 -4.43 -4.37 -4.14 -4.52 0.89", "Ga 15 (4 O) 3.92 9.6 -10.6 -10.6 -11.0 0.55", "O 113 (Ga2Zn) 3.96 3.67 3.65 3.42 3.78 0.55"]}, "run_times": ["r²SCAN ground state, with core levels and field gradients, in VASP, 2 runs (168 to 169 atoms): 528 to 550 s each on 16 vCPUs (Intel Xeon).", "LAK ground state, with core levels and field gradients, in VASP (169 atoms): 638 s on 16 vCPUs (AMD EPYC).", "HSE06 ground state, with core levels and field gradients, in VASP (169 atoms): 3,664 s on 16 vCPUs (Intel Xeon)."]}